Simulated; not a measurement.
{"formula": "Y6Ru5Zn", "space_group": "Immm", "property": "orbital make-up of the electronic states", "method": {"name": "r²SCAN, with Löwdin's projections of the states", "program": "our DFT code", "known_error": "In our tests on 61 crystals, our DFT code and VASP agreed within 0.05 eV on a centre and 1 point on a share nine times in ten, but another choice of orbitals often changes a share by 10 to 60% of itself, and typically moves a centre by 0.1 eV, or by 0.3 for an early metal's d and 0.7 for a metal's p."}, "notes": ["Our DFT code projects the states on free atoms' orbitals, made orthogonal by Löwdin's method, and our own script averages over energy, so counts and shares are approximate.", "A shell's centre is the mean energy of the middle 80% of its filled states, over all its element's atoms, and its marks are the means around their 10% and 90% points. Its count includes its share of the bonds, so a formally empty shell has one too.", "In our tests against measurement (in arXiv:1505.05245 and arXiv:2007.11150), r²SCAN put the d states of Zn and Cd 1.6 to 3.2 eV too high.", "Energies are from the Fermi level, and states are counted down to −12 eV, or −17 for Y 4d and Zn 3d. A shell may have gaps between its marks, so its centre is a mean and needn't be a level. Weight in a distant band can pull a mark far out, and the centre too.", "Densities of states are of both spins, and are converged to about 5%, except beside narrow peaks and in dips. Those at the Fermi level are averaged over about 0.1 eV, so beside a steep edge they take in its tail.", "The rest of the states lies in shells that aren't named, such as most elements' outer s, or in no orbital, as between the atoms. Most metals' empty p shells aren't projected on, so their neighbours' counts and shares take in part of that weight.", "The d shell of Y is wide enough to take in part of the neighbours' states, so its weight in the filled states and at the Fermi level can be too high."], "structure": {"cell": {"a": 4.84, "b": 6.851, "c": 14.434}, "sites": [["Y", "4g", 0, 0.2405, 0], ["Y", "8l", 0, 0.2547, 0.3297], ["Ru", "2b", 0, 0.5, 0.5], ["Ru", "4i", 0, 0, 0.1663], ["Ru", "4j", 0.5, 0, 0.3354], ["Zn", "2c", 0.5, 0.5, 0]], "relaxed_in": "r²SCAN", "starting_structure": "a guess, made by putting other elements into another crystal's structure, and relaxing or resizing it with learned potentials"}, "values": {"filled_shells": {"Y 4d": {"electrons_per_atom": 2.1, "centre_eV": -1.81, "lower_mark_eV": -3.2, "upper_mark_eV": -0.5}, "Ru 4d": {"electrons_per_atom": 7.5, "centre_eV": -1.49, "lower_mark_eV": -2.6, "upper_mark_eV": -0.6}, "Zn 3d": {"electrons_per_atom": 9.9, "centre_eV": -7.29, "lower_mark_eV": -7.3, "upper_mark_eV": -7.3}}, "states_at_the_fermi_level_per_eV_per_atom": 0.49, "mean_states_per_eV_per_atom_in_ranges_from_the_fermi_level": {"−1.5 to 0 eV": 1.56, "−0.3 to 0 eV": 0.61, "0 to 0.3 eV": 0.39, "0 to 1.5 eV": 0.42}, "shares_at_the_fermi_level_percent": {"Y 4d": 40, "Ru 4d": 36, "the rest": 25}, "states_at_the_fermi_level_per_eV_per_atom_of_its_element": {"Y 4d": 0.39, "Ru 4d": 0.42, "Zn 3d": 0.011}}, "ground_state": {"method": "r²SCAN", "program": "our DFT code", "energy_above_hull_meV_per_atom": 5, "magnetic_order": "none"}, "notes_on_the_results": {"notes": ["Within 1.5 eV of the Fermi level the density of states, per eV and atom and averaged over about 0.1 eV, is highest (2.75) at −1.40 eV. It stays above half of that from −1.78 to −0.58 eV, which reaches beyond those 1.5 eV. Within 1.5 eV of the Fermi level it is lowest (0.31) at +0.30 eV."]}, "run_times": {"this_property": ["Our DFT code, r²SCAN single point with density of states (12 atoms, 8×8×8 k-mesh, 14×14×14 k-mesh for the density of states): 65 s on 16 vCPUs (AMD EPYC)."]}}